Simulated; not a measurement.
{"formula": "Ti4NiAu", "space_group": "P4/mmm", "property": "Mössbauer parameters", "of": {"nucleus": "197Au"}, "method": {"name": "r²SCAN", "program": "dft", "known_error": "Those of linear gold(I) were 11 to 38% too small, and those of square-planar gold(III) up to 1.9 mm/s off, most of all where the measured one is near zero. These runs use the DFT code's usual PAW data, as the ground state did."}, "notes": ["The hyperfine field rests on the calculated magnetic order, leaves out its orbital and dipolar parts, which can be as large, and isn't given as a value. It has hardly been tested at this nucleus, and may be several times off.", "Spin–orbit coupling is left out, which can move the gradients at and beside Au. In our tests it moved some heavy elements' by next to nothing, and Bi's in Bi₂Se₃ by over half.", "The gradients are those of the magnetic state, whose order, uneven filling of the orbitals or slight distortion can give a site a gradient or an asymmetry that the structure's symmetry forbids.", "The line was fitted to shifts from −1.47 to +2.45 mm/s, so one outside that range may be further off."], "caution": "The crystal's structure or ground state is in some doubt; see the notes after the results.", "values": {"sites": {"Au": {"isomer_shift_mm_per_s": null, "quadrupole_splitting_mm_per_s": -1.84, "Vzz_1e21_V_per_m2": -17.4, "asymmetry": 0, "Vzz_axis": "along c", "contact_hyperfine_field_T": null}}}, "structure": {"cell": {"a": 2.99, "c": 10.559}, "sites": [["Ti", "2g", 0, 0, 0.3187], ["Ti", "2h", 0.5, 0.5, 0.1447], ["Ni", "1a", 0, 0, 0], ["Au", "1d", 0.5, 0.5, 0.5]], "relaxed_in": "r²SCAN", "starting_structure": "a calculated one from the Open Quantum Materials Database"}, "ground_state": {"method": "r²SCAN", "program": "dft", "energy_above_hull_meV_per_atom": 64, "magnetic_order": "antiferromagnetic", "kind_of_order_is_decided_in_this_method": false}, "notes_on_the_results": {"notes": ["The parameters are for atoms at rest. Velocities are for the γ ray of 77.3 keV. The splitting has the sign of eQVzz, for the ground level's tabulated quadrupole moment Q of +547 mb (Stone, IAEA, INDC(NDS)-0833, 2021).", "At Au the isomer shift comes out as +4.94 mm/s.", "At Au the calculation gives a contact hyperfine field of zero.", "By Löwdin's projections in the DFT code, Au's d orbitals hold 9.60 electrons, and dxy + dx²−y² − (dxz + dyz)/2 − dz² is +0.01, with z along the axis of Vzz. These counts move charge from anions to cations, so they compare only between sites with like neighbours, and to about 0.03 electron. A positive imbalance makes Vzz more positive, but uneven p orbitals, which aren't counted, often outweigh it.", "The isomer shift is against a source in Pt, from the density at the nucleus by a straight line that is fitted to the measured shifts of 12 sites. It misses those by nearly a fifth of their range, so the shift isn't given as a value.", "The remaining notes are on the crystal's structure and ground state.", "The magnetic order is undecided, since the lowest states are too close to rank with confidence. Only some starts reach its moments, and DFT often gives such a metal moments that the real one lacks, so this one's may not be real."]}, "run_times": {"this_property": ["r²SCAN single point with electric field gradients (12 atoms, 968 k-points, spin-polarised): 5.3 min on 4 vCPUs (Intel Xeon).", "r²SCAN single point with electric field gradients on a coarser k-mesh as a check (12 atoms, 486 k-points, spin-polarised): 1.8 min on 4 vCPUs (Intel Xeon).", "r²SCAN single point (12 atoms, 486 k-points, spin-polarised): 29 s on 16 vCPUs (AMD EPYC).", "Together these used 36 vCPU-minutes."]}}